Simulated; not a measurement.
{"material": "amorphous SiO₂/largely crystalline HfO₂ with an oxide layer of 50% Mo and 50% Pr", "family": "dipole layers between amorphous silica and largely crystalline hafnia", "design": {"dopant": "Pr", "codopant": "Mo", "share": 50}, "added_cations_1e14_per_cm2": {"Mo": 3.63, "Pr": 3.63}, "method": "Learned potentials made this structure. NEP89 quenched the two films, and PET-MAD relaxed them, and then, with every mass set to 25 u, melted the middle of the stack at 5000 K, held it at 3200 K for 4.5 ps, cooled it to 1400 K in 9 ps and then to 100 K, and relaxed it. r²SCAN in our DFT code at 500 eV (PAW, Γ point, dipole correction) then relaxed it for up to 12 steps, towards 0.12 eV/Å. Atoms tagged 0 stayed where the potentials put them, and those tagged 2 moved as one body. The undoped stacks' and crystalline oxides' values were calculated beforehand in our DFT code, with the same PAW files. A threshold shift is the vacuum step of a blank, which is the same stack with a layer of HfO₂, less this stack's. The learned potential is poor for open 4f shells, so it melted La in place of Pr, and only the DFT relaxation tells the two apart. There Pr is trivalent, with its 4f electrons held in the core, so their levels are left out of the gap.", "check_against_measurements": "This method missed its check: for six elements, differences between mean shifts were 0.32 V off, where 0.25 was allowed and predicting no change gives 0.44. That supports a large change's direction, and not its size. The other quantities are unchecked. No measured shift was compared for Mo. No measured shift was compared for Pr.", "limits": "There is no silicon channel, gate metal or fixed charge, and the layer was put at the interface by hand. The potentials have no explicit long-range electrostatics. PET-MAD's energies favour large dipoles more than r²SCAN's do, so it probably exaggerates differences between layers. The slab's free faces can set its gap. The melt's height is fixed by an assumed volume for each oxide, which the added thickness mostly repeats.", "note": "This is one small glass. Its step scatters from glass to glass by 0.6 to 1.2 V, depending on the layer, so only the mean of many is a prediction. A state's shares are as our DFT code divides it among the atoms, and another division would give other shares.", "caution": "Some of these results are doubtful; see the notes after them.", "zero_of_the_shifts": "The blank only adds HfO₂ to HfO₂, which should shift nothing, yet its vacuum step lies 0.26 ± 0.05 V from that of the stack with no layer, for an unknown cause. So the zero of these shifts is unsure by about that much, and those from the blank were mostly more negative than the measured ones.", "threshold_shift_of_all_cells_V": {"mean": -0.447, "standard_error": 0.077, "cells": 127, "mean_from_the_stack_with_no_layer": -0.185}, "r2SCAN": {"vacuum_step_hafnia_less_silica_eV": -1.705, "slab_gap_eV": 3.078, "highest_filled_state_shares": {"O": 0.95, "Si": 0.01, "Hf": 0.01, "Pr": 0.02, "Mo": 0.01}, "lowest_empty_state_shares": {"O": 0.36, "Si": 0.0, "Hf": 0.02, "Pr": 0.04, "Mo": 0.58}, "threshold_shift_V": 0.336, "largest_force_left_eV_per_angstrom": 0.102, "dopants": {"Mo": {"effective_coordination_number": 3.82, "oxygen_bond_angstrom": 1.783, "share_of_its_oxygens_on_Si": 0.18, "share_of_its_oxygens_on_Hf": 0.24}, "Pr": {"effective_coordination_number": 5.52, "oxygen_bond_angstrom": 2.408, "share_of_its_oxygens_on_Si": 0.25, "share_of_its_oxygens_on_Hf": 0.4}}, "Si_O_Si_bridges": 43, "oxygens_on_one_Si": 10, "O_O_bonds": 0}, "structure_from_the_learned_potentials": {"cell_angstrom": [10.5, 10.5, 30.0], "elements": "O O Si O O O O Si Si O O Si O O O Si O O Si Si Si O O Si O O O Si O O Si Si O O O O O Si Si O O O Si Si O O Si O O Si O O O O O O O O O Si O Si Si O O O O Si Si O O Si Hf O O O Hf Hf O O O Hf O Hf O Hf Hf O O Hf Hf O O O O Hf O O O O Hf Hf O Hf Hf O O O O O O O O O Hf Hf Hf Hf O O O O O Hf O O Hf O O O O Hf O O O Hf Hf O O O Hf O O O Pr O O O O Mo O O O Mo O Mo O O O O Pr O Mo Pr Pr O O O O O", "tags": "10001011101011000110110111110011001110110101000100010101111001010000100011221212111121222222212221121212211211221112122212211111111212221122122111111111111111111111111111", "positions_angstrom": [[9.576, 2.655, 10.521], [0.514, 7.755, 7.885], [7.578, 5.099, 5.924], [5.448, 2.96, 7.278], [0.083, 0.366, 11.0], [6.96, 9.418, 5.706], [9.532, 5.734, 12.415], [7.993, 3.043, 10.679], [2.556, 0.596, 9.27], [1.35, 4.02, 5.339], [0.876, 9.742, 13.035], [0.034, 3.964, 6.324], [1.292, 1.647, 9.178], [9.536, 1.628, 13.119], [3.249, 5.728, 5.57], [6.077, 6.374, 8.177], [7.47, 6.648, 5.35], [10.092, 5.807, 9.717], [10.308, 1.39, 9.789], [3.808, 7.034, 6.334], [4.245, 4.326, 11.088], [4.42, 2.923, 11.849], [5.039, 7.69, 5.505], [0.569, 4.301, 16.708], [3.901, 7.357, 10.748], [7.636, 9.91, 10.33], [7.321, 2.172, 9.522], [5.394, 6.865, 11.085], [6.71, 7.757, 7.61], [0.316, 5.029, 7.515], [6.788, 0.625, 9.621], [1.444, 0.263, 11.935], [4.504, 6.445, 7.708], [2.979, 3.756, 7.411], [5.046, 1.189, 13.391], [2.776, 7.447, 14.324], [7.96, 4.645, 10.69], [4.164, 3.02, 8.235], [9.025, 5.892, 10.892], [5.28, 2.975, 15.485], [4.05, 3.232, 5.087], [2.074, 6.251, 9.116], [5.555, 2.891, 5.671], [7.734, 8.619, 11.322], [9.461, 0.794, 8.518], [3.743, 1.508, 8.643], [9.966, 0.881, 6.988], [5.59, 0.79, 10.738], [0.534, 10.145, 6.676], [2.902, 4.169, 5.819], [2.411, 9.718, 8.415], [7.114, 2.552, 12.025], [6.595, 4.036, 5.159], [5.27, 5.398, 11.794], [0.008, 2.388, 6.711], [8.446, 7.374, 10.616], [6.277, 8.025, 11.83], [6.171, 6.444, 9.742], [1.384, 7.258, 11.485], [0.559, 6.25, 8.526], [9.084, 4.483, 5.758], [5.605, 1.809, 12.01], [1.488, 8.949, 7.329], [4.558, 3.937, 9.531], [8.576, 0.774, 6.178], [6.12, 1.372, 5.496], [6.996, 5.216, 7.459], [7.029, 0.372, 6.432], [2.494, 6.507, 10.66], [2.605, 8.134, 6.443], [6.599, 0.377, 8.057], [6.583, 7.89, 5.986], [9.56, 3.622, 20.832], [7.952, 0.227, 19.246], [6.499, 5.453, 24.905], [1.58, 0.205, 23.099], [1.621, 2.253, 19.218], [2.691, 8.952, 23.381], [5.199, 1.63, 20.426], [9.356, 3.703, 22.901], [2.79, 2.014, 21.225], [2.049, 5.556, 19.176], [8.755, 8.977, 12.557], [4.21, 3.542, 20.789], [4.056, 1.955, 24.869], [9.756, 7.195, 17.215], [0.104, 0.201, 24.486], [4.11, 0.205, 22.905], [9.305, 1.954, 24.861], [2.694, 1.954, 23.39], [7.941, 5.452, 23.377], [9.304, 5.457, 24.857], [6.5, 8.948, 24.906], [10.498, 1.775, 20.277], [1.248, 1.953, 24.913], [5.355, 0.199, 24.49], [4.107, 3.702, 22.906], [4.184, 6.419, 16.407], [8.167, 1.97, 21.29], [6.826, 3.7, 23.098], [4.229, 7.424, 20.788], [5.354, 7.2, 24.484], [0.8, 2.913, 17.561], [5.354, 3.701, 24.491], [7.942, 1.952, 23.383], [6.571, 9.064, 17.535], [3.304, 5.475, 21.056], [1.577, 3.703, 23.1], [5.987, 3.992, 20.1], [10.248, 9.156, 17.749], [9.354, 7.201, 22.894], [6.827, 0.201, 23.096], [8.334, 5.269, 21.168], [2.468, 8.575, 16.936], [1.371, 8.88, 18.879], [0.102, 3.702, 24.489], [6.981, 8.69, 19.467], [2.691, 5.454, 23.383], [1.246, 5.455, 24.907], [9.358, 0.206, 22.898], [8.495, 7.797, 15.799], [4.105, 7.2, 22.9], [6.499, 1.949, 24.91], [6.961, 2.111, 19.566], [8.079, 7.093, 18.531], [0.801, 4.264, 20.108], [3.788, 0.193, 20.722], [8.027, 9.046, 21.202], [2.911, 8.944, 21.301], [3.138, 3.653, 19.109], [0.671, 6.955, 15.733], [0.102, 7.202, 24.481], [5.189, 9.282, 20.218], [1.573, 7.203, 23.089], [4.057, 8.95, 24.856], [7.941, 8.951, 23.375], [7.352, 5.373, 19.407], [6.003, 6.857, 20.008], [6.825, 7.202, 23.088], [1.248, 8.949, 24.906], [9.349, 0.084, 20.82], [9.306, 8.953, 24.851], [4.055, 5.455, 24.861], [2.789, 4.987, 11.241], [8.172, 0.064, 16.769], [1.99, 1.565, 12.776], [3.129, 3.708, 14.199], [6.543, 4.861, 17.53], [7.607, 0.082, 14.333], [6.729, 3.469, 16.211], [9.765, 5.136, 17.228], [8.135, 2.468, 15.615], [2.476, 0.343, 19.136], [2.578, 7.084, 16.008], [1.927, 5.253, 17.132], [3.354, 2.048, 13.995], [0.428, 4.058, 15.133], [0.61, 6.96, 18.887], [3.059, 7.345, 19.206], [2.644, 0.084, 10.82], [0.392, 7.504, 13.412], [7.254, 4.854, 15.06], [9.216, 0.011, 13.67], [6.485, 6.961, 16.258], [9.13, 3.866, 13.91], [6.665, 2.052, 17.629], [0.358, 9.476, 20.43], [8.402, 3.564, 19.199], [10.015, 10.287, 15.196], [2.936, 1.292, 15.443]]}, "structure_after_r2SCAN": {"cell_angstrom": [10.5, 10.5, 30.0], "elements": "O O Si O O O O Si Si O O Si O O O Si O O Si Si Si O O Si O O O Si O O Si Si O O O O O Si Si O O O Si Si O O Si O O Si O O O O O O O O O Si O Si Si O O O O Si Si O O Si Hf O O O Hf Hf O O O Hf O Hf O Hf Hf O O Hf Hf O O O O Hf O O O O Hf Hf O Hf Hf O O O O O O O O O Hf Hf Hf Hf O O O O O Hf O O Hf O O O O Hf O O O Hf Hf O O O Hf O O O Pr O O O O Mo O O O Mo O Mo O O O O Pr O Mo Pr Pr O O O O O", "tags": "10001011101011000110110111110011001110110101000100010101111001010000100011221212111121222222212221121212211211221112122212211111111212221122122111111111111111111111111111", "positions_angstrom": [[9.603, 2.64, 10.538], [0.514, 7.755, 7.885], [7.578, 5.099, 5.924], [5.448, 2.96, 7.278], [0.082, 0.358, 11.019], [6.96, 9.418, 5.706], [9.583, 5.702, 12.515], [8.026, 3.025, 10.716], [2.563, 0.589, 9.28], [1.35, 4.02, 5.339], [0.899, 9.727, 13.053], [0.034, 3.964, 6.324], [1.296, 1.634, 9.181], [9.545, 1.595, 13.317], [3.249, 5.728, 5.57], [6.077, 6.374, 8.177], [7.47, 6.648, 5.35], [10.1, 5.806, 9.741], [10.319, 1.372, 9.798], [3.808, 7.034, 6.334], [4.28, 4.314, 11.095], [4.478, 2.925, 11.871], [5.039, 7.69, 5.505], [0.48, 4.052, 16.859], [3.905, 7.324, 10.735], [7.668, 9.905, 10.335], [7.353, 2.179, 9.534], [5.404, 6.861, 11.07], [6.71, 7.757, 7.61], [0.316, 5.029, 7.515], [6.822, 0.626, 9.617], [1.444, 0.255, 11.956], [4.504, 6.445, 7.708], [2.979, 3.756, 7.411], [5.052, 1.087, 13.337], [2.661, 7.371, 14.523], [8.011, 4.627, 10.781], [4.164, 3.02, 8.235], [9.088, 5.869, 10.977], [5.403, 2.709, 15.487], [4.05, 3.232, 5.087], [2.064, 6.251, 9.137], [5.555, 2.891, 5.671], [7.749, 8.624, 11.347], [9.461, 0.794, 8.518], [3.743, 1.508, 8.643], [9.966, 0.881, 6.988], [5.602, 0.788, 10.7], [0.534, 10.145, 6.676], [2.902, 4.169, 5.819], [2.411, 9.718, 8.415], [7.147, 2.49, 12.047], [6.595, 4.036, 5.159], [5.299, 5.4, 11.797], [0.008, 2.388, 6.711], [8.492, 7.354, 10.726], [6.269, 8.048, 11.789], [6.202, 6.434, 9.74], [1.406, 7.202, 11.553], [0.559, 6.25, 8.526], [9.084, 4.483, 5.758], [5.623, 1.771, 11.998], [1.488, 8.949, 7.329], [4.575, 3.927, 9.533], [8.576, 0.774, 6.178], [6.12, 1.372, 5.496], [6.996, 5.216, 7.459], [7.029, 0.372, 6.432], [2.496, 6.472, 10.685], [2.605, 8.134, 6.443], [6.599, 0.377, 8.057], [6.583, 7.89, 5.986], [9.395, 3.324, 21.029], [7.817, -0.071, 19.404], [6.343, 5.16, 25.103], [1.424, -0.088, 23.297], [1.463, 1.983, 19.416], [2.535, 8.658, 23.579], [5.028, 1.336, 20.524], [9.201, 3.41, 23.099], [2.644, 1.73, 21.427], [1.878, 5.276, 19.374], [8.707, 9.003, 12.629], [4.061, 3.253, 20.973], [3.901, 1.662, 25.068], [9.636, 6.938, 17.389], [-0.051, -0.092, 24.684], [3.954, -0.088, 23.103], [9.15, 1.661, 25.059], [2.538, 1.661, 23.588], [7.785, 5.159, 23.575], [9.148, 5.164, 25.055], [6.345, 8.654, 25.104], [10.336, 1.488, 20.466], [1.092, 1.66, 25.111], [5.2, -0.094, 24.688], [3.952, 3.408, 23.104], [4.019, 6.242, 16.59], [7.986, 1.678, 21.471], [6.67, 3.407, 23.296], [4.068, 7.138, 20.988], [5.198, 6.906, 24.682], [0.702, 2.682, 17.75], [5.199, 3.407, 24.689], [7.787, 1.658, 23.581], [6.378, 8.765, 17.76], [3.142, 5.183, 21.262], [1.421, 3.409, 23.298], [5.836, 3.691, 20.275], [10.122, 8.905, 17.959], [9.199, 6.908, 23.092], [6.671, -0.092, 23.294], [8.168, 4.97, 21.378], [2.289, 8.353, 17.171], [1.223, 8.598, 19.135], [-0.054, 3.409, 24.687], [6.812, 8.404, 19.66], [2.535, 5.161, 23.582], [1.091, 5.162, 25.105], [9.203, -0.087, 23.096], [8.334, 7.74, 16.107], [3.949, 6.907, 23.098], [6.344, 1.656, 25.108], [6.818, 1.818, 19.685], [7.937, 6.798, 18.714], [0.641, 3.972, 20.316], [3.635, -0.093, 20.915], [7.856, 8.773, 21.407], [2.74, 8.656, 21.492], [2.98, 3.384, 19.31], [0.506, 6.766, 15.841], [-0.054, 6.909, 24.679], [5.029, 8.98, 20.439], [1.418, 6.91, 23.287], [3.901, 8.657, 25.054], [7.785, 8.658, 23.574], [7.197, 5.088, 19.612], [5.842, 6.566, 20.198], [6.669, 6.908, 23.286], [1.093, 8.656, 25.104], [9.169, -0.196, 21.012], [9.15, 8.66, 25.049], [3.9, 5.162, 25.059], [2.814, 4.951, 11.245], [8.135, -0.404, 16.909], [2.033, 1.549, 12.781], [3.218, 3.617, 14.296], [6.438, 4.585, 17.718], [7.576, 0.041, 14.521], [6.768, 3.222, 16.354], [9.65, 4.882, 17.332], [8.23, 2.344, 15.8], [2.302, 0.057, 19.356], [2.415, 6.91, 16.183], [1.785, 5.051, 17.323], [3.406, 1.964, 14.015], [0.436, 3.822, 15.282], [0.432, 6.684, 19.098], [2.895, 7.054, 19.417], [2.636, 0.069, 10.826], [0.428, 7.53, 13.489], [7.26, 4.726, 15.28], [9.162, -0.036, 13.816], [6.33, 6.654, 16.529], [9.115, 3.819, 14.063], [6.612, 1.802, 17.741], [0.179, 9.187, 20.662], [8.264, 3.289, 19.388], [10.007, 10.011, 15.268], [2.985, 1.155, 15.429]]}, "notes_on_the_results": {"known_limit": "Where our DFT code holds a lanthanide's 4f shell in the core, it uses pslibrary's PAW files with an added f projector. That projector was set by agreement with VASP, so a repeat in VASP isn't wholly independent. "}, "run_times": ["melt and quench of 2 cells with the learned potential PET-MAD, 64 runs (170 atoms): 4,188 to 8,327 s each on 4 vCPUs (AMD EPYC).", "r²SCAN relaxation in our DFT code, 128 runs (170 atoms): 178 to 1,289 s each on 16 vCPUs (AMD EPYC, Intel Xeon).", "HSE06 single point in our DFT code, 4 runs (170 atoms): 519 to 1,327 s each on 16 vCPUs (AMD EPYC, Intel Xeon)."]}